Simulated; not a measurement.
{"formula": "InTeSe3", "space_group": "P2_1/m", "property": "phonon spectrum", "method": {"name": "harmonic phonons by finite displacements in r²SCAN+rVV10", "program": "Our DFT code for the forces and phonopy 4.13 for the interpolation, with our own scripts for the force constants and sums", "known_error": "In our tests of r²SCAN, 11 of 136 crystals with a measured structure had an imaginary mode, and in 7 crystals whose lowest mode was at 20i to 73i cm⁻¹, VASP's lay within 9 cm⁻¹ of it."}, "notes": ["The force constants are from frozen waves at 8 distinct wavevectors, on a superlattice that is at least 7 Å across.", "The electrons are smeared by 0.15 eV, which weakens any anomaly that comes from the Fermi surface.", "The zone's boundary is listed only where a wave doubles the cell.", "In a metal an imaginary mode can depend on the functional: in our test on a compound without moments, one of about 70i cm⁻¹ in r²SCAN was a real 75 in PBEsol.", "The k-points can move a metal's low modes far: in our tests a denser mesh raised one by half in one metal, and made a large imaginary one real in another.", "The dispersion's lines are in the reciprocal axes of the conventional cell, and run from Γ up to the wave that doubles the primitive cell. A point with * is interpolated, which is least sure for the lowest branches, and can make a real mode imaginary. On a superlattice under 10 Å across, a low mode with * can be off by half or more, as one was in our test of HfVGe.", "A negative frequency is an imaginary one.", "Wavevectors q are in the reciprocal axes of the conventional cell.", "The values leave out spin–orbit coupling."], "caution": "Some of these results are doubtful; see the notes after them.", "values": {"has_imaginary_modes": true, "most_imaginary_frequency_cm-1": -112, "most_imaginary_at": "q = (1/2, 0, 1/2)", "highest_frequency_cm-1": 216, "optical_frequencies_at_gamma_cm-1": [-66, -39, -18, 36, 42, 50, 61, 64, 78, 88, 88, 106, 111, 112, 131, 132, 136, 152, 156, 156, 160, 168, 181, 191, 195, 207, 216], "frequencies_at_zone_boundary_cm-1": {"q = (1/2, 0, 1/2)": [-112, -25, -10, 28, 29, 33, 43, 51, 60, 69, 74, 78, 83, 94, 98, 111, 122, 123, 137, 139, 153, 157, 162, 165, 166, 174, 188, 197, 198, 210], "q = (0, 0, 1/2)": [-93, -30, 12, 16, 17, 36, 48, 48, 51, 65, 66, 75, 83, 84, 107, 108, 123, 126, 130, 137, 154, 155, 156, 159, 168, 181, 191, 196, 209, 215], "q = (1/2, 0, 0)": [-89, -30, -23, 27, 31, 32, 33, 52, 56, 60, 70, 84, 85, 88, 96, 110, 112, 130, 131, 136, 153, 157, 165, 166, 167, 176, 185, 197, 202, 212], "q = (0, 1/2, 0)": [42, 42, 50, 50, 65, 65, 76, 76, 78, 78, 92, 92, 100, 100, 106, 106, 126, 126, 140, 140, 155, 155, 166, 166, 175, 175, 183, 183, 193, 193], "q = (1/2, 1/2, 0)": [42, 42, 51, 51, 58, 58, 68, 68, 76, 76, 92, 92, 98, 98, 102, 102, 127, 127, 140, 140, 160, 160, 165, 165, 171, 171, 187, 187, 196, 196], "q = (1/2, 1/2, 1/2)": [44, 44, 52, 52, 57, 57, 61, 61, 80, 80, 89, 89, 97, 97, 107, 107, 120, 120, 143, 143, 161, 161, 163, 163, 175, 175, 187, 187, 194, 194], "q = (0, 1/2, 1/2)": [44, 44, 49, 49, 62, 62, 81, 81, 86, 86, 92, 92, 95, 95, 100, 100, 128, 128, 142, 142, 155, 155, 163, 163, 175, 175, 186, 186, 192, 192]}, "dispersion_cm-1": {"(ζ, 0, 0)": {"ζ = 0": [-66, -39, -18, 0, 0, 0, 36, 42, 50, 61, 64, 78, 88, 88, 106, 111, 112, 131, 132, 136, 152, 156, 156, 160, 168, 181, 191, 195, 207, 216], "ζ = 1/4*": [-79, -32, -21, 15, 15, 37, 39, 44, 53, 58, 61, 79, 83, 93, 107, 109, 113, 126, 130, 136, 154, 157, 161, 164, 167, 178, 189, 196, 203, 214], "ζ = 1/2": [-89, -30, -23, 27, 31, 32, 33, 52, 56, 60, 70, 84, 85, 88, 96, 110, 112, 130, 131, 136, 153, 157, 165, 166, 167, 176, 185, 197, 202, 212]}, "(0, ζ, 0)": {"ζ = 0": [-66, -39, -18, 0, 0, 0, 36, 42, 50, 61, 64, 78, 88, 88, 106, 111, 112, 131, 132, 136, 152, 156, 156, 160, 168, 181, 191, 195, 207, 216], "ζ = 1/4*": [-36, 24, 28, 40, 44, 58, 69, 81, 90, 93, 94, 96, 103, 107, 108, 111, 113, 120, 122, 129, 145, 152, 156, 172, 173, 176, 180, 190, 190, 193], "ζ = 1/2": [42, 42, 50, 50, 65, 65, 76, 76, 78, 78, 92, 92, 100, 100, 106, 106, 126, 126, 140, 140, 155, 155, 166, 166, 175, 175, 183, 183, 193, 193]}, "(0, 0, ζ)": {"ζ = 0": [-66, -39, -18, 0, 0, 0, 36, 42, 50, 61, 64, 78, 88, 88, 106, 111, 112, 131, 132, 136, 152, 156, 156, 160, 168, 181, 191, 195, 207, 216], "ζ = 1/4*": [-82, -35, 1, 10, 20, 32, 41, 47, 49, 57, 70, 76, 78, 90, 104, 110, 122, 129, 129, 137, 152, 156, 156, 160, 168, 180, 193, 196, 209, 213], "ζ = 1/2": [-93, -30, 12, 16, 17, 36, 48, 48, 51, 65, 66, 75, 83, 84, 107, 108, 123, 126, 130, 137, 154, 155, 156, 159, 168, 181, 191, 196, 209, 215]}}, "density_of_states": {"bin_width_cm-1": 20, "percent_of_modes": [1, 6, 10, 9, 14, 11, 10, 9, 13, 11, 2], "percent_imaginary": 3.4}, "mean_frequency_cm-1": null, "zero_point_energy_meV_per_atom": null, "vibrational_entropy_J_per_K_mol_atoms": null, "isochoric_heat_capacity_J_per_K_mol_atoms": null}, "structure": {"cell": {"a": 6.949, "b": 3.885, "c": 10.322, "beta": 92}, "sites": [["In", "2e", 0.2238, 0.25, 0.0188], ["Te", "2e", 0.3395, 0.25, 0.6468], ["Se", "2e", -0.0731, 0.25, 0.8403], ["Se", "2e", 0.5812, 0.25, 0.142], ["Se", "2e", 0.7505, 0.25, 0.5205]], "relaxed_in": "r²SCAN+rVV10", "starting_structure": "a calculated one from the Alexandria database"}, "ground_state": {"method": "r²SCAN+rVV10", "program": "our DFT code", "energy_above_hull_meV_per_atom": 63, "magnetic_order": "none"}, "notes_on_the_results": {"notes": ["The imaginary modes weren't calculated again with more k-points, although too few can make one where the bands are steep.", "There are imaginary modes at 4 of the 8 wavevectors that were calculated. The lowest calculated mode is 112i cm⁻¹ at q = (1/2, 0, 1/2). It has 52% of its kinetic energy on Te and 48% on Se, and moves the atoms mostly along b. So the crystal, as calculated, would distort at 0 K, unless zero-point motion prevents it. Heat can make such a structure stable, which harmonic phonons can't show.", "The sums over the modes don't count as values, since they need every mode to be real. With every imaginary mode, which is 3.4% of all, taken as a real one of the same size, the sums over the zone give a mean frequency of 112 cm⁻¹, a zero-point energy of 20.9 meV per atom, and at 298 K an entropy of 44.5 and a heat capacity of 24.2 J/(K·mol of atoms).", "It's calculated as a metal, without LO–TO splitting, so if the real crystal has a gap, the top of each band of modes may be too low.", "The remaining notes are on the crystal's structure and ground state.", "The crystal's relaxation moved far from the starting structure."]}, "run_times": {"this_property": ["Our DFT code, r²SCAN+rVV10 single point, 83 runs: from 18 s (10 atoms, 288 k-points) to 1.9 min (20 atoms, 144 k-points) on 16 vCPUs (AMD EPYC), summing to 1.7 h.", "phonopy, phonon spectrum and thermal properties from given force constants (10 atoms): 2 s on 4 vCPUs (AMD EPYC).", "phonopy, phonon density of states from given force constants (10 atoms): 2 s on 4 vCPUs (AMD EPYC).", "phonopy, phonon dispersion from given force constants (10 atoms): 1 s on 4 vCPUs (AMD EPYC).", "Together these used 27 vCPU-hours."]}}